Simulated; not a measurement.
{"material": "Ti₅Sn₃ on GaN(0001)", "family": "contacts to nitride semiconductors", "design": {"semiconductor": "GaN", "face": "(0001)", "contact": "Ti5Sn3"}, "name": "Ti₅Sn₃ on GaN(0001)", "semiconductor": "GaN", "semiconductor_face": "(0001)", "contact": "Ti5Sn3", "contact_structure": "relaxed from COD 1541129", "contact_space_group": "P6_3/mcm", "spin": "none, so any magnetic order is left out", "terminating_element": null, "segregated_element": null, "method": "Periodic cells of alternating semiconductor and contact, each with two interfaces and its own orientation of the contact, which takes the strain. The learned potential PET-MAD chose each cell's endings and arrangement. Our DFT code then relaxed all but the semiconductor's middle in r²SCAN (PAW, 480 eV). A barrier joins r²SCAN's Fermi level to the bulk's HSE06 band edges through the electrostatic potential in that middle, with spin–orbit coupling in the valence edge. It is the named face's, and the interface energy is the mean of that face's and the opposite one's. The interface energy is against the bulk semiconductor and the strained contact, whose strain energy is the learned potential's, at the chemical potentials given, which are in the middle of any range that is left free, and against the pure element for any added atoms. That with no reservoir has each cell at the potentials that favour it least, of those that the two crystals allow. A relaxation has settled once its forces are under 0.12 eV/Å and the next step promises under 0.03 eV, or once they are under 0.35 eV/Å and two steps have gained under 0.03 eV.", "check_against_measurements": {"summary": "This method failed its comparison with measurements on such contacts. Against published electron barriers of 13 contacts on GaN and AlN, it was 1.16 eV off (root mean square), though studies of n-type and p-type layers differ by more than that among themselves. Within one study, the difference between two contacts was 1.00 eV off, which is worse than the 0.42 eV of predicting none. AlGaN₂, BN, most compounds and interface energies are unchecked. That comparison came before the search was made to favour stoichiometric faces, and a rerun of most of its cases was still worse than predicting none. The calculated gaps of GaN and AlN are 3.15 and 5.61 eV, against a measured 3.43 (Liu et al., MRS Proceedings) and 6.02 (Physical Review B 82, 075208, 2010). So these values are this method's, and aren't known to be a real contact's.", "properties": {}}, "notes": ["on this polar face the barrier is rough, as the potential's slope in the semiconductor's middle is followed in a straight line to the face", "every interface is clean and at 0 K; the search lets the outer 3 to 4 Å of each crystal mix, which for a reactive metal can take up most or all of the contact, as that may be only 11 Å thick", "the search is short and can miss the lowest arrangement, and the barriers have no image lowering or band bending", "the k-mesh is shifted to leave out the zone's centre, so states at a band's very edge aren't sampled; a negative barrier means that the Fermi level lies in the band, and its size is rough", "VASP supplied the band edges' small steps from the k-mesh to the true extrema, and the spin–orbit shift", "in choosing the cells, any more or less N than a stoichiometric face has was priced at whichever end of the semiconductor's range of chemical potentials favours it least", "the search could add or remove outer atoms, so the element that meets the contact needn't be the one that usually ends this face"], "caution": "Some of these results are doubtful; see the notes after them.", "electron_barrier_eV": 0.19, "hole_barrier_eV": 2.96, "hse06_band_gap_eV": 3.15, "interface_energy_J_per_m2": -0.78, "interface_energy_with_no_reservoir_J_per_m2": 0.07, "values_are": "means over the cells", "cells_without_a_result": 0, "barrier_standard_error_eV": 0.27, "barrier_standard_error_is": "from the 0.27 eV by which such a contact's cells usually scatter", "chemical_potentials_against_the_elements_eV": {"Ga": -0.65, "N": -0.65, "Ti": -0.36, "Sn": -0.59}, "cells": [{"contact_face": "(0001)", "contact_strains_percent": [4.9, 4.9], "area_angstrom2": 61.6, "formula": "Ga56N64Sn14Ti27", "electron_barrier_eV": 0.19, "hole_barrier_eV": 2.96, "interface_energy_J_per_m2": -0.78, "rough_electron_barrier_at_the_opposite_face_eV": 0.89, "k_mesh": [4, 4, 1], "largest_force_eV_per_angstrom": 0.156, "relaxation_settled": true, "thickest_mixed_layer_angstrom": 1.4, "contact_atoms": 41, "contact_atoms_over_3.6_angstrom_from_the_semiconductors": 18, "structure_from_the_learned_potential": {"lattice_angstrom": [[-1.594, 8.284, 0.0], [-6.377, -5.523, 0.0], [-0.984, -3.632, 35.459]], "species": ["Ti", "Ti", "Ti", "Sn", "Sn", "Sn", "N", "Ti", "Sn", "Ti", "Sn", "Ti", "Ti", "Ti", "N", "N", "N", "N", "N", "N", "N", "Ga", "Ga", "Ga", "Ga", "Ga", "Ga", "Ga", "N", "N", "N", "N", "N", "N", "N", "Ga", "Ga", "Ga", "Ga", "Ga", "Ga", "Ga", "N", "N", "N", "N", "N", "N", "N", "Ga", "Ga", "Ga", "Ga", "Ga", "Ga", "Ga", "N", "N", "N", "N", "N", "N", "N", "Ga", "Ga", "Ga", "Ga", "Ga", "Ga", "Ga", "N", "N", "N", "N", "N", "N", "N", "Ga", "Ga", "Ga", "Ga", "Ga", "Ga", "Ga", "N", "N", "N", "N", "N", "N", "N", "Ga", "Ga", "Ga", "Ga", "Ga", "Ga", "Ga", "N", "N", "N", "N", "N", "N", "N", "Ga", "Ga", "Ga", "Ga", "Ga", "Ga", "Ga", "Ga", "Ga", "N", "N", "N", "N", "N", "Ga", "N", "Ga", "Ga", "N", "Ga", "Ga", "Ti", "Ti", "N", "N", "N", "N", "N", "N", "N", "Ti", "Ti", "Ti", "Ti", "Ti", "Sn", "Sn", "Sn", "Ti", "Ti", "Sn", "Sn", "Sn", "Ti", "Ti", "Ti", "Ti", "Ti", "Sn", "Sn", "Sn", "Ti", "Ti", "Ti", "Ti", "Ti"], "cartesian_positions_angstrom": [[-3.27, 3.951, -15.149], [-6.228, 3.518, -15.174], [-3.642, -1.898, -15.09], [-2.429, 6.735, -15.094], [-6.435, -2.426, -14.979], [-4.415, 1.192, -14.878], [-4.874, 4.598, -14.037], [-6.309, 0.009, -12.915], [-1.874, 2.662, -12.78], [-3.052, -0.078, -12.685], [-7.914, 2.674, -12.721], [-3.496, 5.477, -12.651], [-4.838, 2.922, -12.623], [-4.62, -2.863, -12.618], [-6.373, -0.001, -10.867], [-3.164, 0.015, -10.729], [-3.183, 5.526, -10.69], [-4.775, 2.744, -10.671], [-4.806, -2.768, -10.669], [-1.586, 2.765, -10.612], [-7.954, 2.768, -10.552], [-4.792, -0.905, -10.118], [-1.57, 4.613, -10.082], [-6.37, 1.807, -10.046], [-4.782, 4.602, -10.03], [-1.582, -0.925, -10.018], [-3.176, 1.843, -10.01], [-6.389, -3.68, -9.985], [-4.786, -0.909, -8.167], [-1.58, 4.616, -8.131], [-4.781, 4.602, -8.108], [-6.364, 1.822, -8.108], [-1.603, -0.923, -8.091], [-3.188, 1.836, -8.087], [-6.374, -3.675, -8.057], [-7.964, 2.755, -7.453], [-4.776, -2.744, -7.458], [-3.18, 5.518, -7.455], [-1.594, 2.776, -7.446], [-4.784, 2.76, -7.448], [-3.198, -0.005, -7.451], [-6.368, -0.007, -7.45], [-4.777, -2.756, -5.518], [-6.374, -0.005, -5.513], [-3.188, 0.001, -5.514], [-4.788, 2.763, -5.512], [0.001, -0.0, -5.516], [-1.594, 2.761, -5.511], [-3.183, 5.521, -5.517], [-6.372, -3.68, -4.865], [-1.593, 4.6, -4.859], [-4.779, -0.92, -4.858], [-6.378, 1.839, -4.861], [-1.592, -0.921, -4.863], [-3.19, 1.844, -4.862], [-4.779, 4.605, -4.863], [-6.377, -3.682, -2.917], [-1.594, 4.602, -2.917], [-4.783, -0.92, -2.917], [-6.377, 1.841, -2.917], [-1.594, -0.92, -2.917], [-3.188, 1.841, -2.917], [-4.783, 4.602, -2.917], [-4.783, -2.761, -2.277], [-6.377, 0.0, -2.277], [-3.188, 0.0, -2.277], [-4.783, 2.761, -2.277], [0.0, 0.0, -2.277], [-1.594, 2.761, -2.277], [-3.188, 5.522, -2.277], [-4.783, -2.761, -0.32], [-6.377, 0.0, -0.32], [-3.188, 0.0, -0.32], [-4.783, 2.761, -0.32], [0.0, 0.0, -0.32], [-1.594, 2.761, -0.32], [-3.188, 5.522, -0.32], [-6.377, -3.682, 0.32], [-1.594, 4.602, 0.32], [-4.783, -0.92, 0.32], [-6.377, 1.841, 0.32], [-1.594, -0.92, 0.32], [-3.188, 1.841, 0.32], [-4.783, 4.602, 0.32], [-6.377, -3.682, 2.277], [-1.594, 4.602, 2.277], [-4.783, -0.92, 2.277], [-6.377, 1.841, 2.277], [-1.594, -0.92, 2.277], [-3.188, 1.841, 2.277], [-4.783, 4.602, 2.277], [-4.783, -2.761, 2.917], [-6.377, 0.0, 2.917], [-3.188, 0.0, 2.917], [-4.783, 2.761, 2.917], [0.0, 0.0, 2.917], [-1.594, 2.761, 2.917], [-3.188, 5.522, 2.917], [-4.788, -2.775, 4.884], [-6.375, 0.001, 4.885], [-3.199, -0.007, 4.884], [-4.79, 2.76, 4.888], [0.0, -0.0, 4.885], [-1.592, 2.752, 4.884], [-3.194, 5.523, 4.892], [-6.376, -3.689, 5.507], [-1.596, 4.596, 5.484], [-4.791, -0.937, 5.49], [-6.38, 1.839, 5.508], [-1.592, -0.917, 5.5], [-3.197, 1.841, 5.488], [-4.791, 4.6, 5.502], [-3.197, -0.008, 8.02], [-1.588, 8.284, 8.122], [-4.8, 4.602, 7.487], [-3.217, 1.85, 7.466], [-1.609, 4.606, 7.447], [-1.584, -0.908, 7.46], [-4.794, -0.957, 7.464], [-3.196, 5.532, 8.045], [-6.387, -3.692, 7.492], [-4.809, -2.78, 8.122], [-4.796, 2.778, 8.117], [-6.384, 1.838, 7.495], [-1.617, 2.77, 8.061], [-6.382, -0.028, 8.048], [-3.21, -1.879, 10.779], [-6.377, 3.701, 11.092], [-3.168, 5.551, 10.01], [-4.82, -2.808, 10.143], [-4.807, 2.802, 10.128], [-1.657, 2.777, 10.038], [0.049, -0.003, 10.152], [-6.38, -0.071, 10.031], [-3.171, -0.018, 9.976], [-3.246, 3.795, 10.846], [-6.481, -1.947, 10.872], [-4.777, 0.902, 10.653], [-1.532, 6.394, 10.783], [-1.579, 0.932, 10.765], [-6.011, 1.369, 13.162], [-1.662, 4.672, 13.029], [-3.237, 0.083, 12.965], [-4.428, 5.501, 13.63], [-0.982, 1.917, 13.657], [-5.283, -2.203, 15.114], [-2.709, 7.615, 15.14], [-3.414, 3.183, 15.143], [-0.853, 5.426, 15.553], [-4.266, 0.46, 15.514], [-6.349, 3.18, 15.295], [-1.12, 1.934, 16.436], [-4.343, 5.596, 16.488], [-2.738, -0.115, 17.837], [-2.115, 4.334, 17.842], [-6.554, 4.297, 17.869], [-4.705, 2.059, 17.789], [-5.528, -1.033, 17.946], [-1.383, 7.181, 17.834], [-1.156, 1.937, 19.14], [-4.363, 5.636, 19.308]]}, "structure_relaxed_in_r2scan": {"lattice_angstrom": [[-1.594, 8.284, 0.0], [-6.377, -5.523, 0.0], [-1.038, -3.496, 35.421]], "species": ["Ti", "Ti", "Ti", "Sn", "Sn", "Sn", "N", "Ti", "Sn", "Ti", "Sn", "Ti", "Ti", "Ti", "N", "N", "N", "N", "N", "N", "N", "Ga", "Ga", "Ga", "Ga", "Ga", "Ga", "Ga", "N", "N", "N", "N", "N", "N", "N", "Ga", "Ga", "Ga", "Ga", "Ga", "Ga", "Ga", "N", "N", "N", "N", "N", "N", "N", "Ga", "Ga", "Ga", "Ga", "Ga", "Ga", "Ga", "N", "N", "N", "N", "N", "N", "N", "Ga", "Ga", "Ga", "Ga", "Ga", "Ga", "Ga", "N", "N", "N", "N", "N", "N", "N", "Ga", "Ga", "Ga", "Ga", "Ga", "Ga", "Ga", "N", "N", "N", "N", "N", "N", "N", "Ga", "Ga", "Ga", "Ga", "Ga", "Ga", "Ga", "N", "N", "N", "N", "N", "N", "N", "Ga", "Ga", "Ga", "Ga", "Ga", "Ga", "Ga", "Ga", "Ga", "N", "N", "N", "N", "N", "Ga", "N", "Ga", "Ga", "N", "Ga", "Ga", "Ti", "Ti", "N", "N", "N", "N", "N", "N", "N", "Ti", "Ti", "Ti", "Ti", "Ti", "Sn", "Sn", "Sn", "Ti", "Ti", "Sn", "Sn", "Sn", "Ti", "Ti", "Ti", "Ti", "Ti", "Sn", "Sn", "Sn", "Ti", "Ti", "Ti", "Ti", "Ti"], "cartesian_positions_angstrom": [[-3.457, 4.025, -15.333], [-6.235, 3.313, -14.978], [-3.522, -1.912, -15.024], [-2.25, 6.658, -14.818], [-6.258, -2.596, -15.185], [-4.347, 1.158, -14.821], [-4.867, 4.583, -13.983], [-6.228, -0.245, -13.025], [-1.724, 2.913, -12.765], [-2.972, -0.066, -12.673], [-8.06, 3.104, -12.77], [-3.509, 5.432, -12.572], [-4.65, 3.006, -12.603], [-4.636, -2.876, -12.59], [-6.374, -0.003, -10.897], [-3.165, 0.006, -10.723], [-3.177, 5.53, -10.634], [-4.786, 2.735, -10.658], [-4.81, -2.781, -10.636], [-1.594, 2.773, -10.539], [-7.957, 2.774, -10.578], [-4.805, -0.9, -10.139], [-1.551, 4.625, -10.067], [-6.383, 1.795, -10.098], [-4.786, 4.591, -10.044], [-1.575, -0.916, -10.031], [-3.18, 1.842, -10.025], [-6.394, -3.678, -9.968], [-4.787, -0.913, -8.15], [-1.579, 4.621, -8.097], [-4.781, 4.597, -8.087], [-6.376, 1.82, -8.118], [-1.604, -0.918, -8.08], [-3.196, 1.835, -8.075], [-6.372, -3.68, -8.033], [-7.964, 2.749, -7.46], [-4.774, -2.747, -7.466], [-3.183, 5.521, -7.465], [-1.599, 2.773, -7.46], [-4.795, 2.753, -7.465], [-3.2, -0.004, -7.462], [-6.366, -0.001, -7.457], [-4.779, -2.754, -5.507], [-6.371, -0.002, -5.503], [-3.192, -0.002, -5.506], [-4.788, 2.761, -5.507], [0.002, -0.005, -5.502], [-1.599, 2.764, -5.502], [-3.187, 5.521, -5.507], [-6.376, -3.681, -4.88], [-1.594, 4.603, -4.872], [-4.781, -0.921, -4.866], [-6.377, 1.839, -4.87], [-1.595, -0.922, -4.874], [-3.192, 1.841, -4.875], [-4.782, 4.603, -4.875], [-6.377, -3.682, -2.917], [-1.594, 4.602, -2.917], [-4.783, -0.92, -2.917], [-6.377, 1.841, -2.917], [-1.594, -0.92, -2.917], [-3.188, 1.841, -2.917], [-4.783, 4.602, -2.917], [-4.783, -2.761, -2.277], [-6.377, 0.0, -2.277], [-3.188, 0.0, -2.277], [-4.783, 2.761, -2.277], [0.0, 0.0, -2.277], [-1.594, 2.761, -2.277], [-3.188, 5.522, -2.277], [-4.783, -2.761, -0.32], [-6.377, 0.0, -0.32], [-3.188, 0.0, -0.32], [-4.783, 2.761, -0.32], [0.0, 0.0, -0.32], [-1.594, 2.761, -0.32], [-3.188, 5.522, -0.32], [-6.377, -3.682, 0.32], [-1.594, 4.602, 0.32], [-4.783, -0.92, 0.32], [-6.377, 1.841, 0.32], [-1.594, -0.92, 0.32], [-3.188, 1.841, 0.32], [-4.783, 4.602, 0.32], [-6.377, -3.682, 2.277], [-1.594, 4.602, 2.277], [-4.783, -0.92, 2.277], [-6.377, 1.841, 2.277], [-1.594, -0.92, 2.277], [-3.188, 1.841, 2.277], [-4.783, 4.602, 2.277], [-4.783, -2.761, 2.917], [-6.377, 0.0, 2.917], [-3.188, 0.0, 2.917], [-4.783, 2.761, 2.917], [0.0, 0.0, 2.917], [-1.594, 2.761, 2.917], [-3.188, 5.522, 2.917], [-4.79, -2.77, 4.871], [-6.379, 0.001, 4.874], [-3.194, -0.004, 4.874], [-4.792, 2.762, 4.872], [0.001, -0.002, 4.872], [-1.596, 2.752, 4.874], [-3.199, 5.519, 4.873], [-6.377, -3.69, 5.519], [-1.6, 4.598, 5.489], [-4.789, -0.934, 5.503], [-6.381, 1.842, 5.517], [-1.591, -0.92, 5.499], [-3.202, 1.84, 5.5], [-4.796, 4.598, 5.515], [-3.194, -0.01, 8.059], [-1.598, 8.275, 8.147], [-4.804, 4.599, 7.476], [-3.214, 1.841, 7.452], [-1.605, 4.594, 7.436], [-1.587, -0.918, 7.45], [-4.792, -0.946, 7.456], [-3.194, 5.523, 8.065], [-6.38, -3.695, 7.483], [-4.797, -2.773, 8.156], [-4.795, 2.767, 8.135], [-6.384, 1.841, 7.48], [-1.614, 2.754, 8.066], [-6.386, -0.019, 8.069], [-3.2, -1.879, 10.803], [-6.404, 3.651, 11.068], [-3.192, 5.526, 10.012], [-4.819, -2.81, 10.156], [-4.821, 2.791, 10.129], [-1.64, 2.748, 10.022], [0.014, -0.006, 10.143], [-6.396, -0.054, 10.024], [-3.191, -0.027, 10.008], [-3.211, 3.76, 10.843], [-6.473, -1.921, 10.837], [-4.799, 0.908, 10.706], [-1.554, 6.387, 10.835], [-1.603, 0.928, 10.793], [-6.147, 1.546, 13.188], [-1.661, 4.554, 12.953], [-3.322, 0.099, 13.05], [-4.236, 5.67, 13.658], [-0.97, 1.857, 13.634], [-5.205, -2.161, 15.026], [-2.508, 7.65, 15.302], [-3.361, 3.195, 15.122], [-0.999, 5.227, 15.467], [-4.752, 0.683, 15.702], [-6.198, 3.245, 15.385], [-1.055, 2.027, 16.444], [-4.29, 5.62, 16.487], [-2.77, -0.033, 17.753], [-2.054, 4.431, 17.914], [-6.522, 4.345, 17.902], [-4.289, 2.547, 17.927], [-5.542, -1.1, 17.894], [-0.604, 6.977, 17.722], [-1.161, 2.01, 19.14], [-4.361, 5.678, 19.305]]}}], "notes_on_the_results": {"notes": ["in cell 1 the two interfaces together hold much more N than the semiconductor's formula gives, as the search could add and remove atoms; a real contact with less N to draw on could have another barrier", "at electron barriers under 0.29 eV the Fermi level is inside r²SCAN's own conduction band, whose electrons may hold the barrier up", "a negative interface energy may mean that the two crystals gain by reacting, or may come from where a free chemical potential was put in its range. The barrier is that of the arrangements found, and another search could give a different one", "the search could add or remove atoms at the chemical potentials given, as if from a reservoir, and the interface energy includes what that gained; had the two crystals been their only source, with pure elements left over, the same cells would give 0.07 J/m², or less if those elements reacted in turn"]}, "run_times": ["structure search with the learned potential PET-MAD (161 atoms): 1,023 s on 16 vCPUs (AMD EPYC).", "r²SCAN relaxation in our DFT code (161 atoms): 619 s on 16 vCPUs (AMD EPYC).", "r²SCAN single point in our DFT code (161 atoms): 1,450 s on 16 vCPUs (AMD EPYC)."]}